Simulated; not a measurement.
{"formula": "Sr2CaAg", "space_group": "P4mm", "property": "electric field gradients and quadrupole couplings", "method": {"name": "r²SCAN", "program": "dft", "known_error": "In our tests on 74 crystals, 83 quadrupole couplings of various elements lay typically 10% from the measured ones, and within 25% four times in five, though small ones can be far off."}, "notes": ["The gradients are for atoms at rest. Vzz is the tensor's principal value of largest size. A coupling is the size of eQVzz/h, for the isotope's tabulated quadrupole moment Q (Stone, IAEA, INDC(NDS)-0833, 2021). A site's number counts its element's sites in the structure's order."], "caution": "Some of these results are doubtful; see the notes after them.", "values": {"sites": {"Sr1": {"Vzz_1e21_V_per_m2": -1.06, "asymmetry": 0.0, "isotope": "87Sr", "quadrupole_coupling_size_MHz": 7.83, "highest_NQR_line_MHz": 1.3}, "Sr2": {"Vzz_1e21_V_per_m2": -2.69, "asymmetry": 0.0, "isotope": "87Sr", "quadrupole_coupling_size_MHz": 19.8, "highest_NQR_line_MHz": 3.31}, "Ca": {"Vzz_1e21_V_per_m2": 0.78, "asymmetry": 0.0, "Vzz_axis": "along c", "isotope": "43Ca", "quadrupole_coupling_size_MHz": 0.774, "highest_NQR_line_MHz": 0.166}, "Ag": {"Vzz_1e21_V_per_m2": 0.05, "asymmetry": 0.0}}}, "structure": {"cell": {"a": 3.919, "c": 10.179}, "sites": [["Sr", "1a", 0, 0, 0], ["Sr", "1b", 0.5, 0.5, 0.3359], ["Ca", "1a", 0, 0, 0.6429], ["Ag", "1b", 0.5, 0.5, 0.8048]], "relaxed_in": "r²SCAN", "starting_structure": "a calculated one from the Alexandria database"}, "ground_state": {"method": "r²SCAN", "program": "dft", "energy_above_hull_meV_per_atom": 50, "magnetic_order": "none"}, "notes_on_the_results": {"notes": ["At Sr1, Sr2 and Ag, a coarser mesh of k-points may change the gradient by up to a quarter, or by 0.04 × 10²¹ V/m² where it is small.", "The remaining notes are on the crystal's structure and ground state.", "Another structure of this formula, one from Alexandria in space group Pnma, lies 37 meV per atom below the crystal."]}, "run_times": {"this_property": ["r²SCAN single point with electric field gradients (4 atoms, 6,400 k-points): 19 s on 16 vCPUs (Intel Xeon).", "r²SCAN single point with electric field gradients (4 atoms, 2,560 k-points): 19 s on 4 vCPUs (AMD EPYC).", "Together these used 6.3 vCPU-minutes."]}}